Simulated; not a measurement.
{"formula": "RbBeScSe3", "space_group": "P2_1/m", "property": "refractive index and optical absorption", "method": {"name": "r²SCAN+rVV10 by independent particles, moved to HSE06's gap, without excitons, local fields, phonons or spin–orbit coupling", "program": "dft", "known_error": "In our tests on 54 crystals with direct gaps over 1.2 eV, it missed the refractive index measured below the gap by 3% on average, while Abbe numbers were about a quarter too high, and absorption near the edge was often only half the measured."}, "notes": ["The onsets share the error of HSE06's gap. In our tests on 150 semiconductors to which it gave 1 to 4 eV, HSE06 missed the measured gap by 0.3 eV on average, and was up to about 1 eV too narrow in ionic ones.", "The remaining notes are on the crystal's structure and ground state.", "The gap in r²SCAN+rVV10 is typically 20 to 30% too narrow, by our tests."], "caution": "Some of these results are doubtful; see the notes after them.", "values": {"refractive_index_at_long_wavelengths": 2.3, "electronic_permittivity": 5.28, "refractive_index_at_589_nm": 2.46, "refractive_index_at_589_nm_by_polarisation": {"at 29° from c": 2.3, "at 51° from a": 2.52, "along b": 2.56}, "birefringence_at_long_wavelengths": 0.168, "birefringence_at_589_nm": 0.26, "abbe_number": null, "onset_of_direct_absorption_at_1_per_μm_eV": 2.95, "onset_above_band_gap_eV": 0.43, "onset_of_direct_absorption_at_10_per_μm_eV": 3.04, "direct_absorption_at_589_nm_per_μm": 0, "efficiency_of_an_ideal_solar_cell_0.5_μm_thick_by_direct_absorption_percent": 4.5}, "structure": {"cell": {"a": 9.208, "b": 3.847, "c": 9.401, "beta": 112.03}, "sites": [["Rb", "2e", 0.2131, 0.25, 0.2422], ["Be", "2e", 0.0795, 0.25, 0.606], ["Sc", "2e", 0.6679, 0.25, 0.138], ["Se", "2e", 0.1224, 0.25, 0.8523], ["Se", "2e", 0.5237, 0.25, 0.8351], ["Se", "2e", 0.8186, 0.25, 0.4611]], "relaxed_in": "r²SCAN+rVV10", "starting_structure": "a calculated one from the Alexandria database"}, "ground_state": {"method": "r²SCAN+rVV10", "program": "dft", "energy_above_hull_meV_per_atom": 22, "magnetic_order": "none"}, "notes_on_the_results": {"notes": ["Every transition is moved up by 0.58 eV, which makes the least direct gap 2.52 eV, as in HSE06. That is also its band gap.", "The transition across r²SCAN+rVV10's least direct gap, at Γ, is forbidden or nearly so: its Kane energy 2|p|²/m is under 0.01 eV. The first transition at that point whose mean Kane energy is 1 eV or more lies 0.47 eV higher.", "Direct absorption that is under 1 per μm, but can still matter in a thick piece, begins at the least direct gap of 2.52 eV.", "Some polarisation reaches 1 per μm at 2.94 eV, and at 3.31 eV all of them do, a spread of 0.37 eV. The first polarisation lies along b and the last at 24° from c, 90° apart.", "Up to 10 eV, the mean ε₂, smoothed by 0.1 eV, has peaks of 5.0 at 3.8 eV, 6.4 at 5.3 eV, 6.2 at 7.0 eV and 7.0 at 7.8 eV.", "The mean index rises by 0.1634 from 656 to 486 nm, for an Abbe number of 8.9, which doesn't count, since the crystal absorbs at or near those wavelengths.", "Sunlight (AM1.5G) offers 5.9 mA/cm² above the band gap of 2.52 eV, of which a film 500 nm thick on a mirror, with no reflection at its front, absorbs 2.2. With only the radiative loss of a perfect absorber with that gap, a film's efficiency would be 4.5%.", "Spin–orbit coupling, which is left out, narrows the band gap by 0.09 eV, and may move the onsets by as much.", "The remaining notes are on the crystal's structure and ground state.", "The crystal lies 22 meV per atom above another structure of this formula, one from OQMD in space group Cmcm."]}, "run_times": {"this_property": ["HSE06 single point with band energies (12 atoms, 48 k-points, bands at 6 k-points): 32 s on 16 vCPUs (Intel Xeon).", "r²SCAN+rVV10 single point with independent-particle optics (12 atoms, 60 k-points, 30-point k-mesh for the optics, 137 bands, k·p interpolation between the k-points): 83 s on 4 vCPUs (Intel Xeon).", "r²SCAN+rVV10 single point with independent-particle optics (12 atoms, 60 k-points, 1 k-point for the optics, 32 empty bands): 40 s on 4 vCPUs (Intel Xeon).", "Together these used 17 vCPU-minutes."]}}